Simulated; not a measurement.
{"formula": "NaAcH2F6", "space_group": "C2/c", "property": "electric field gradients and quadrupole couplings", "method": {"name": "r²SCAN", "program": "dft", "known_error": "In our tests on 74 crystals, 83 quadrupole couplings of various elements lay typically 10% from the measured ones, and within 25% four times in five, though small ones can be far off."}, "notes": ["The gradients are for atoms at rest. Vzz is the tensor's principal value of largest size. A coupling is the size of eQVzz/h, for the isotope's tabulated quadrupole moment Q (Stone, IAEA, INDC(NDS)-0833, 2021). A site's number counts its element's sites in the structure's order.", "We haven't compared a gradient at Ac with measurement, so the known error doesn't cover it.", "Our tests had no ²H.", "The values leave out spin–orbit coupling.", "The remaining notes are on the crystal's structure and ground state.", "The gap of a halide in r²SCAN is typically 25 to 35% too narrow, by our tests."], "caution": "Some of these results are doubtful; see the notes after them.", "values": {"sites": {"Na": {"Vzz_1e21_V_per_m2": 1.09, "asymmetry": 0.94, "Vzz_axis": "at 66° to its shortest bond (to F)", "isotope": "23Na", "quadrupole_coupling_size_MHz": 2.74, "highest_NQR_line_MHz": 1.56}, "Ac": {"Vzz_1e21_V_per_m2": 18.0, "asymmetry": 0.77}, "H": {"Vzz_1e21_V_per_m2": 1.0, "asymmetry": 0.09, "isotope": "2H", "quadrupole_coupling_size_MHz": 0.069, "highest_NQR_line_MHz": 0.054}, "F1": {"Vzz_1e21_V_per_m2": -2.3, "asymmetry": 0.72}, "F2": {"Vzz_1e21_V_per_m2": 12.3, "asymmetry": 0.36}, "F3": {"Vzz_1e21_V_per_m2": 8.02, "asymmetry": 0.51}}}, "structure": {"cell": {"a": 8.26, "b": 9.285, "c": 7.454, "beta": 119.43}, "sites": [["Na", "4e", 0, 0.1936, 0.25], ["Ac", "4e", 0, 0.6071, 0.25], ["H", "8f", 0.1774, 0.0617, 0.7399], ["F", "8f", 0.0826, 0.3815, 0.4644], ["F", "8f", 0.161, 0.0377, 0.1568], ["F", "8f", 0.2084, 0.169, 0.8391]], "relaxed_in": "r²SCAN", "starting_structure": "a calculated one from the Alexandria database"}, "ground_state": {"method": "r²SCAN", "program": "dft", "energy_above_hull_meV_per_atom": 66, "magnetic_order": "none"}, "notes_on_the_results": {"notes": ["Where the asymmetry is near 1, Vzz's sign and axis say little."]}, "run_times": {"this_property": ["r²SCAN single point with electric field gradients (20 atoms, 160 k-points): 19 s on 16 vCPUs (Intel Xeon)."]}}